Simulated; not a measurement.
{"formula": "Rb2ScNp3O12", "space_group": "C2/m", "property": "altermagnetism and spin splitting", "method": {"name": "r²SCAN+U (U = 1 eV on Np)", "program": "dft", "known_error": "Its classing of a given order agreed with a second analysis for all 137 antiferromagnets in our tests, and r²SCAN overstated the largest splitting by 40% in the one metal that we set against photoemission (Yang et al., arXiv:2405.12575)."}, "notes": ["These values belong to the calculated collinear order, which may well not be the real one, and another order would have others.", "The remaining notes are on the crystal's structure and ground state.", "The moments on neptunium are the spins alone, without the orbital moment, which opposes the spin and is usually as large or larger. The real moments on neptunium, and their order, may be quite different, or they may vanish.", "With spin–orbit coupling a gap in r²SCAN+U is usually too narrow, so it needn't be nearer the real one than the gap without.", "r²SCAN+U can choose the wrong magnetic order, or give one to a crystal that really has none.", "With a U, an order of the f orbitals can distort a crystal far more than it really does."], "values": {"is_altermagnet": true, "largest_spin_moment_within_a_sphere_μB": 0.96, "wave_type": "d", "mean_splitting_in_the_top_1_eV_of_filled_states_eV": 0.02, "mean_splitting_in_the_bottom_1_eV_of_empty_states_eV": 0.021, "largest_splitting_in_those_filled_states_eV": 0.15, "is_clearly_below_other_sorts_of_order": false, "best_other_order_less_best_altermagnet_meV_per_magnetic_atom": -0.1}, "structure": {"cell": {"a": 12.775, "b": 7.831, "c": 7.558, "beta": 121.85}, "sites": [["Rb", "4i", 0.3832, 0, 0.6498], ["Sc", "2a", 0, 0, 0], ["Np", "2c", 0, 0, 0.5], ["Np", "4e", 0.25, 0.25, 0], ["O", "4i", 0.0618, 0, 0.3177], ["O", "4i", 0.3219, 0, 0.0673], ["O", "8j", 0.1242, 0.1878, 0.6742], ["O", "8j", 0.1279, 0.1929, 0.0641]], "relaxed_in": "r²SCAN+U (U = 1 eV on Np)", "starting_structure": "a calculated one from the Alexandria database"}, "ground_state": {"method": "r²SCAN+U", "program": "dft", "energy_above_hull_meV_per_atom": 55, "magnetic_order": "antiferromagnetic"}, "notes_on_the_results": {"notes": ["In the calculated order, spins are opposed in all of the Np2–Np2 pairs at 3.92 Å. An element's sites are numbered as they come in the structure. The real crystal's pattern can be another.", "It is an altermagnet, of d-wave type. No translation or inversion takes one spin's atoms to the other's, but a twofold rotation does. So the two spins' bands are split, with a sign that changes across two surfaces through Γ. Of the orders that were searched, the best that isn't an altermagnet lies within 0.5 meV per magnetic atom of it, which is too close to rank. That compares the best order of each sort on the structure and k-points of the search's rougher runs, and so leaves out what each gains by relaxing. An order that alternates from cell to cell is no altermagnet. For each of the 5 distinct ways to double the cell, the one that is most like this order was also run, with no atom moved from this order's own relaxed structure. The lowest of those, which alternates across the (2 0 −1) planes, lies within 0.5 meV per magnetic atom of it, which is too close to rank. The energy that is given for the best other order counts the lowest of the doubled cells too.", "The splittings leave out spin–orbit coupling, and are between each band and the same band of the other spin at its k-point. A mean splitting is over a mesh of 251 k-points that is skewed to keep off the planes where symmetry allows no splitting. The largest splitting found in the top 1 eV of the filled states is 0.15 eV, between −0.49 and −0.33 eV from the valence top, at the zone-boundary point k = (0.5, 0.5, −0.5). Bands are paired in order of energy, which understates a splitting where they cross. Here k is in the reciprocal axes of the conventional cell.", "Its class and wave type belong to the distorted crystal, and can be others in space group R-3m, with which the relaxation began.", "The remaining notes are on the crystal's structure and ground state.", "The crystal's relaxation began in space group R-3m with 18 atoms in the primitive cell, and didn't keep that symmetry."]}, "run_times": {"this_property": ["r²SCAN+U single point with band energies (18 atoms, 5×5×5 k-mesh, bands at 125 k-points, spin-polarised): 43 s on 16 vCPUs (AMD EPYC).", "r²SCAN+U single point, 6 runs (spin-polarised): from 39 s to 2.6 min (both of those: 36 atoms, 32 k-points) on 16 vCPUs, summing to 10 min.", "Together these used 2.9 vCPU-hours."]}}